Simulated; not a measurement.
{"formula": "TiPtZn2", "space_group": "P2_1/m", "property": "relaxed structure and formation energy", "method": {"name": "r²SCAN", "program": "dft", "known_error": "On alloys and other crystals with few anions or none in our tests, it missed measured formation enthalpies by 0.05 eV per atom and volumes by 1.5% on average. Its competing phases and elements may have used any of our builds. Put on one zero, their energies agreed within 0.13 meV per atom in nine of ten, but about one magnetic run in fifty ended in another state."}, "notes": ["The values with spin–orbit coupling rest on a further run, with no atom moved. All the others leave it out.", "The hull is built from a list of measured and predicted phases of these elements, in the same method. Most of those were relaxed by a learned potential and then loosely by DFT, which in a few left the potential's cell as it was.", "In our tests the cohesive energies of 22 transition metals missed by 0.4 eV per atom on average, and a compound carries its elements' errors in proportion.", "The states at the Fermi level are averaged over about 0.1 eV.", "A label such as Zn1 counts that element's sites, in the structure's order.", "The formation energy is relative to ω-Ti (lower in r²SCAN than its usual form), fcc Pt and hcp Zn."], "caution": "Some of these results are doubtful; see the notes after them.", "structure": {"cell": {"a": 5.51, "b": 4.261, "c": 5.727, "beta": 118.28}, "sites": [["Ti", "2e", 0.1938, 0.25, 0.3966], ["Pt", "2e", 0.6578, 0.25, 0.3149], ["Zn", "2e", 0.1729, 0.25, 0.8678], ["Zn", "2e", 0.6896, 0.25, 0.8586]], "relaxed_in": "r²SCAN", "before_relaxation": {"source": "a calculated one from the Alexandria database", "space_group": "P2_1/m", "cell": {"a": 5.575, "b": 4.331, "c": 5.718, "beta": 118.55}, "sites": [["Ti", "2e", 0.1879, 0.25, 0.389], ["Pt", "2e", 0.6617, 0.25, 0.3227], ["Zn", "2e", 0.1746, 0.25, 0.8662], ["Zn", "2e", 0.6852, 0.25, 0.8533]]}}, "values": {"formation_energy_eV_per_atom": -0.587, "energy_above_hull_meV_per_atom": 22, "cohesive_energy_eV_per_atom": 3.91, "band_gap_eV": 0.0, "states_at_fermi_level_per_eV_per_atom": 0.39, "unenhanced_sommerfeld_coefficient_mJ_per_K2_per_mol_of_atoms": 0.91, "density_g_per_cm3": 10.48, "volume_Å3_per_atom": 14.8, "magnetic_order": "none", "formation_energy_with_spin_orbit_eV_per_atom": -0.581, "band_gap_with_spin_orbit_eV": 0.0, "states_at_fermi_level_with_spin_orbit_per_eV_per_atom": 0.39, "dimensions_of_bonding": 3, "is_polar": false, "nearest_neighbours_Å": {"Zn–Zn": 2.54, "Ti–Pt": 2.58}, "neighbours": {"Ti": "4 Pt (2 at 2.58, 1 at 2.76 and 1 at 2.81 Å) and 8 Zn at 2.76 to 3.02 Å [anticuboctahedron]", "Pt": "4 Ti (2 at 2.58, 1 at 2.76 and 1 at 2.81 Å) and 8 Zn at 2.69 to 3.09 Å [anticuboctahedron]", "Zn1": "4 Zn (2 at 2.54, 1 at 2.64 and 1 at 2.87 Å), 4 Pt (1 at 2.69, 2 at 2.73 and 1 at 3.09 Å) and 4 Ti (1 at 2.76, 2 at 2.83 and 1 at 2.98 Å) [anticuboctahedron]", "Zn2": "4 Zn (2 at 2.54, 1 at 2.64 and 1 at 2.87 Å), 4 Pt (1 at 2.70, 2 at 2.72 and 1 at 3.03 Å) and 4 Ti (1 at 2.76, 2 at 2.82 and 1 at 3.02 Å) [anticuboctahedron]"}, "shortest_distances_of_other_pairs_Å": {"Ti–Ti": 3.59, "Pt–Pt": 3.83}, "lowest_mixture_of_other_formulas": [{"formula": "TiPtZn", "space_group": "Cmcm", "share_of_atoms": 0.635, "formation_energy_eV_per_atom": -0.786, "structure_is_by_analogy": true}, {"formula": "Pt2Zn11", "space_group": "I-43m", "share_of_atoms": 0.25, "formation_energy_eV_per_atom": -0.306, "structure_is_by_analogy": true}, {"formula": "TiZn2", "space_group": "P6_3/mmc", "share_of_atoms": 0.115, "formation_energy_eV_per_atom": -0.29, "structure_is_from": "the Materials Project"}], "energy_above_that_mixture_meV_per_atom": 22}, "notes_on_the_results": {"notes": ["DFT reaches this structure both by itself and after a learned potential has taken the relaxation's first steps. No distortion of lower symmetry was looked for, except any that an order of spins or orbitals brings, so the crystal may be unstable against one.", "Another structure of this formula, one from OQMD in space group F-43m, lies 12 meV per atom below the crystal. That structure has a formation energy of −0.599 eV per atom and 14.5 Å³ per atom, and is listed with 4 atoms in its primitive cell. On its own mesh of k-points, that structure's gap is zero in r²SCAN.", "No lower state came from starting with parallel or opposed spins."]}, "run_times": {"relaxation_and_ground_state": ["The learned potential PET-MAD, first guess at the structure, which DFT may not use (8 atoms): 13 s on 4 vCPUs (AMD EPYC).", "r²SCAN single point, 9 runs (8 atoms): from 10 s (294 k-points, light settings) to 32 s (294 k-points, spin-polarised, light settings) on 4 vCPUs, summing to 2.5 min.", "r²SCAN single point, 4 runs (16 atoms, 144 k-points, spin-polarised, light settings): 11 to 20 s each on 16 vCPUs, summing to 59 s.", "r²SCAN relaxation, 2 runs (8 atoms): 12 s (320 k-points, 12 steps) and 27 s (800 k-points, 8 steps) on 16 vCPUs (AMD EPYC).", "r²SCAN relaxation (8 atoms, 120 k-points, 5 steps): 13 s on 4 vCPUs (AMD EPYC).", "r²SCAN single point with band energies (8 atoms, 360 k-points, bands at 533 k-points): 13 s on 16 vCPUs (AMD EPYC).", "r²SCAN single point with density of states (8 atoms, 150 k-points, 1,200-point k-mesh for the density of states): 13 s on 16 vCPUs (AMD EPYC).", "r²SCAN+SOC single point with density of states (8 atoms, 150 k-points, 1,200-point k-mesh for the density of states): 38 s on 16 vCPUs (Intel Xeon).", "Together these used 55 vCPU-minutes."]}}